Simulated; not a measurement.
{"property": "XPS core-level shifts at a defect", "host": "monoclinic HfO₂", "formula": "HfO2", "space_group": "P2_1/c", "defect": "Ti on a site of Hf next to an interstitial O", "symbol": "Ti_Hf–O_i(0)", "charge": 0, "series": ["Core-level shifts of Ti in monoclinic HfO₂", "Core-level shifts of the host's atoms around a guest on a site of Hf next to an interstitial O in monoclinic HfO₂"], "method": "Every value is calculated by DFT, and not measured, in the plane-wave PAW program VASP 6.6.1. The cell has 144 sites, on a lattice from r²SCAN in our DFT code, with one mean-value k-point, a cutoff of 410 eV and the PAW files Hf_sv_GW, O and Ti_sv. The start is the lowest state of this charge in an earlier search of many sites, shapes and spins, in r²SCAN and HSE06. Its relaxation is in the meta-GGA r²SCAN, as a closed shell. That state's bonds, charges and core levels are used to choose at most three atoms, within 5.5 Å of the defect. On that structure, r²SCAN, the screened hybrid HSE06 and the GGA PBEsol give each one's binding energy as the difference of two total energies (ΔSCF), without and with a whole core hole. Its electron leaves the cell, the valence electrons relax, and the atoms and the other core electrons are held. The hole has no spin, and there is no spin–orbit coupling. Such an energy holds a constant of the PAW file, so only its shift is given, from a reference in the same supercell. Our own code aligns each cell with the perfect one by its far atoms' core levels, and takes out the potential of a charged defect's images, as Kumagai and Oba's point charges (Phys. Rev. B 89, 195205) in the crystal's calculated static permittivity. Bader charges are from critic2, with the smooth valence density summed in the whole density's basins, so they can differ from all-electron ones. The warm-ups start from neutral atoms' density, which in a charged cell draws a harmless warning from VASP's mixer (BRMIX).", "definitions": "A positive shift is to a higher binding energy. It's that between two peaks of one sample, with one Fermi level, in the limit of few defects. A defect that moves the Fermi level also moves all the peaks together, which isn't counted. A charged defect's own potential is counted, with no screening by free carriers or by a nearby defect of the other sign. The initial-state part is from the Kohn–Sham core level in the ground state, and the screening part is the rest, which is negative where the electrons screen the hole better than at the reference. The final state is the one that an SCF with a closed shell reached, and there are no satellites, widths or intensities. Few atoms lie beside a dilute defect, so a shift doesn't show that its peak could be seen. A small v is a vacancy.", "lab_check": "This method missed its lab check, whose mark was a mean miss of 25%. On 36 shifts of a host's atom with one or two known bonds changed, r²SCAN's mean miss was 0.63 eV, or 56% of the measured shifts' mean size (59% in HSE06 and 52% in PBEsol). Of the 34 that were measured at 0.3 eV or more, it gave 33 the right sign and 1 almost no shift, but it gave the smaller shift of Si–H in silicon the wrong sign. All are lines of O, C, Si, Ge or As, so no metal's line was checked, and none was measured at a lone defect in a bulk crystal. They are of the same bond at a surface, at an interface or in a film, where its strain, screening and charge differ. Our shift was too large in 13 of the 14 where our defect was charged (mostly O–H), and too small in 15 of the 22 where it was neutral. On 6 shifts between two forms of a guest, mostly in heavily doped or implanted samples, r²SCAN's mean miss was 2.55 eV (89%), with every sign right. Most of that miss is from two shifts in SiO₂ between forms of opposite charge, which it made about 2.5 times too large.", "known_error": "In our tests in r²SCAN, a cell about twice as large moved 35 shifts at 16 charged defects by a mean 0.02 eV (1.5% of their mean size) and at most 0.08, and 12 shifts at 6 neutral ones by a mean 0.04 eV (6%) and at most 0.15, at a deep defect in silicon. A cutoff of 600 eV with harder PAW files for the light elements moved 20 shifts by a mean 0.01 eV (0.7%). Like atoms' core levels in the perfect cells differ by up to 0.04 eV, and mostly by under 0.01, so a shift of under 0.1 eV means little. Searching 61 defects again, with three times the random moves, found a lower state at 7 of their 183 stable charges (4%).", "notes": ["In our tests on a few gas molecules, this PAW file for Hf, with its frozen core, made Hf 4f shifts from the HfO₂ molecule's line about 0.3 eV (19%) larger than all-electron ΔSCF's in PySCF."], "lines": [{"line": "Ti 2p", "atom": "Ti2", "which": "the defect's own Ti", "neighbours_in_r²SCAN": "7 O at 1.89 to 2.38 Å", "Bader_charge_in_r²SCAN_e": 2.31, "against": "the line of Ti_Hf(0) in the same crystal", "shift_eV": {"r²SCAN": -0.03, "HSE06": -0.01, "PBEsol": -0.04}, "agreement_between_methods": "The three methods agree that it's within 0.1 eV of zero. They span 0.03 eV.", "parts_in_r²SCAN_eV": {"initial_state": 0.03, "screening": -0.06}, "alignment_and_images_included_in_r²SCAN_eV": 0.05, "reference_sites_in_r²SCAN": [{"neighbours": "7 O at 1.89 to 2.31 Å", "Bader_charge_e": 2.32}]}, {"line": "O 1s", "atom": "O1", "which": "part of the defect itself, on no site of O's own or sharing one", "neighbours_in_r²SCAN": "1 O at 1.49 Å and 2 Hf at 2.16 to 2.17 Å", "Bader_charge_in_r²SCAN_e": -0.7, "against": "the mean line of O's sites in the perfect crystal", "shift_eV": {"r²SCAN": 1.87, "HSE06": 1.99, "PBEsol": 1.78}, "agreement_between_methods": "The three methods agree on the sign. They span 0.21 eV, or 11% of their mean size.", "parts_in_r²SCAN_eV": {"initial_state": 1.91, "screening": -0.04}, "alignment_and_images_included_in_r²SCAN_eV": 0.01, "reference_sites_in_r²SCAN": [{"share": 0.5, "neighbours": "4 Hf at 2.14 to 2.25 Å", "Bader_charge_e": -1.35, "shift_from_the_mean_eV": 0.24}, {"share": 0.5, "neighbours": "3 Hf at 2.04 to 2.14 Å", "Bader_charge_e": -1.29, "shift_from_the_mean_eV": -0.24}]}, {"line": "Hf 4f", "atom": "Hf10", "which": "the Hf whose bonds the defect changes most, or one of several such, which is on or near a site of its own, 2.2 Å from the nearest part of the defect", "neighbours_in_r²SCAN": "8 O at 2.06 to 2.27 Å", "Bader_charge_in_r²SCAN_e": 2.66, "against": "the line of Hf in the perfect crystal", "shift_eV": {"r²SCAN": 0.23, "HSE06": 0.26, "PBEsol": 0.2}, "agreement_between_methods": "The three methods agree on the sign. They span 0.06 eV, or 26% of their mean size.", "parts_in_r²SCAN_eV": {"initial_state": 0.29, "screening": -0.06}, "alignment_and_images_included_in_r²SCAN_eV": 0.01, "reference_sites_in_r²SCAN": [{"neighbours": "7 O at 2.04 to 2.25 Å", "Bader_charge_e": 2.65}]}], "structure_in_r²SCAN": {"shape": "One Ti lies on a 7-fold site of Hf, with 7 O at 1.89 to 2.38 Å. One O lies 0.88 Å from a 3-fold site of O, with 1 O at 1.49 Å and 2 Hf at 2.16 to 2.17 Å. Those two atoms are 2.80 Å apart. The site of O that holds O and O is of kind 2 of 2, which has 3 Hf at 2.04 to 2.14 Å in the perfect crystal.", "largest_force_eV_per_Å": 0.04, "triplet_above_the_closed_shell_at_this_structure_and_k_point_eV": 3.45, "nearest_and_most_shifted_atoms": {"columns": "atom, x, y and z (Å from the defect's middle), Bader charge (e), and initial-state shift (eV; Hf 4f, O 1s and Ti 2p) from its own site in the perfect crystal, or for one of the defect's own atoms from its reference", "rows": ["O1 0.201 0.096 1.382 -0.70 +1.91", "Ti2 -0.201 -0.095 -1.382 +2.31 +0.03", "O3 0.715 0.886 0.235 -0.68 +2.72", "O4 0.953 1.247 -2.042 -1.19 +0.47", "O5 1.368 -1.196 -0.961 -1.24 +0.21", "O6 -0.847 -1.553 -2.635 -1.31 +0.12", "O7 -1.692 0.898 -0.325 -1.31 +0.08", "O8 -1.349 0.896 -2.897 -1.32 +0.12", "Hf9 -0.687 2.064 1.447 +2.64 +0.13", "Hf10 2.207 -0.589 0.931 +2.66 +0.29", "O11 -1.308 -1.736 -0.058 -1.32 -0.25", "O12 -0.023 1.534 3.453 -1.28 -0.15", "O13 1.170 -2.243 1.589 -1.28 -0.13", "O14 -2.267 0.921 2.351 -1.35 -0.05", "O15 -1.723 -1.608 2.569 -1.35 -0.04", "Hf16 -1.089 -0.125 3.987 +2.65 +0.04", "Hf17 2.676 2.435 -1.687 +2.65 +0.17"]}, "references": {"Ti_Hf(0)": "One Ti lies on a 7-fold site of Hf, with 7 O at 1.89 to 2.31 Å."}, "primitive_cell_Å": ["5.1136 0.0000 -0.0068", "0.0000 5.1816 0.0000", "-0.8647 0.0000 5.2237"], "supercell_matrix": [[-1, 2, -1], [1, 2, 1], [2, -1, -1]], "nearest_image_Å": 12.4}, "run_times": ["r²SCAN relaxation in VASP, with core levels and a triplet's single point, 2 runs (144 to 145 atoms): 769 to 1,020 s each on 16 vCPUs (AMD EPYC).", "r²SCAN relaxation of the perfect cell in VASP, with core levels and Bader charges (144 atoms): 341 s on 16 vCPUs (AMD EPYC).", "r²SCAN single point in VASP, and its Bader charges in critic2, 3 runs (144 to 145 atoms): 274 to 400 s each on 16 vCPUs (AMD EPYC).", "r²SCAN single points without a core hole and with each, in VASP, from a semilocal warm-up, 4 runs (144 to 145 atoms): 468 to 1,925 s each on 16 vCPUs (AMD EPYC).", "HSE06 single point without a core hole, in VASP, from a semilocal warm-up, 3 runs (144 to 145 atoms): 1,096 to 2,206 s each on 16 vCPUs (AMD EPYC, Intel Xeon).", "HSE06 single point with a core hole, in VASP, from a semilocal warm-up, 7 runs (144 to 145 atoms): 1,254 to 15,114 s each on 16 vCPUs (AMD EPYC, Intel Xeon).", "PBEsol single points without a core hole and with each, in VASP, from a semilocal warm-up, 4 runs (144 to 145 atoms): 370 to 947 s each on 16 vCPUs (AMD EPYC).", "PBEsol single point without a core hole, in VASP, from a semilocal warm-up (144 atoms): 222 s on 16 vCPUs (AMD EPYC)."]}